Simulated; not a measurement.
{"formula": "Zr2Ti", "space_group": "Cmcm", "property": "orbital make-up of the electronic states", "method": {"name": "r²SCAN, with Löwdin's projections of the states", "program": "our DFT code", "known_error": "In our tests on 61 crystals, our DFT code and VASP agreed within 0.05 eV on a centre and 1 point on a share nine times in ten, but another choice of orbitals often changes a share by 10 to 60% of itself, and typically moves a centre by 0.1 eV, or by 0.3 for an early metal's d and 0.7 for a metal's p."}, "notes": ["Our DFT code projects the states on free atoms' orbitals, made orthogonal by Löwdin's method, and our own script averages over energy, so counts and shares are approximate.", "A shell's centre is the mean energy of the middle 80% of its filled states, over all its element's atoms, and its marks are the means around their 10% and 90% points. Its count includes its share of the bonds, so a formally empty shell has one too.", "Energies are from the Fermi level, and states are counted down to −17 eV. A shell may have gaps between its marks, so its centre is a mean and needn't be a level. Weight in a distant band can pull a mark far out, and the centre too.", "Densities of states are of both spins, and are converged to about 5%, except beside narrow peaks and in dips. Those at the Fermi level are averaged over about 0.1 eV, so beside a steep edge they take in its tail.", "The rest of the states lies in shells that aren't named, such as most elements' outer s, or in no orbital, as between the atoms. Most metals' empty p shells aren't projected on, so their neighbours' counts and shares take in part of that weight."], "caution": "The crystal's structure or ground state is in some doubt; see the notes after the results.", "structure": {"cell": {"a": 3.18, "b": 16.305, "c": 4.972}, "sites": [["Zr", "4c", 0, 0.1018, 0.25], ["Zr", "4c", 0, 0.7798, 0.25], ["Ti", "4c", 0, 0.4464, 0.25]], "relaxed_in": "r²SCAN", "starting_structure": "a calculated one from the Open Quantum Materials Database"}, "values": {"filled_shells": {"Zr 4d": {"electrons_per_atom": 3.2, "centre_eV": -1.57, "lower_mark_eV": -2.8, "upper_mark_eV": -0.5}, "Ti 3d": {"electrons_per_atom": 2.8, "centre_eV": -1.29, "lower_mark_eV": -2.5, "upper_mark_eV": -0.4}}, "states_at_the_fermi_level_per_eV_per_atom": 0.91, "mean_states_per_eV_per_atom_in_ranges_from_the_fermi_level": {"−1.5 to 0 eV": 1.22, "−0.3 to 0 eV": 0.69, "0 to 0.3 eV": 1.36, "0 to 1.5 eV": 1.71}, "shares_at_the_fermi_level_percent": {"Zr 4d": 53, "Ti 3d": 37, "the rest": 10}, "states_at_the_fermi_level_per_eV_per_atom_of_its_element": {"Zr 4d": 0.72, "Ti 3d": 1.0}}, "ground_state": {"method": "r²SCAN", "program": "our DFT code", "energy_above_hull_meV_per_atom": 48, "magnetic_order": "antiferromagnetic", "kind_of_order_is_decided_in_this_method": false}, "notes_on_the_results": {"notes": ["Within 1.5 eV of the Fermi level the density of states, per eV and atom and averaged over about 0.1 eV, is highest (2.08) at +1.30 eV. Within 1.5 eV of the Fermi level it is lowest (0.66) at −0.20 eV.", "The remaining notes are on the crystal's structure and ground state.", "The magnetic order is undecided, since the lowest states are too close to rank with confidence. Only some starts reach its moments, and DFT often gives such a metal moments that the real one lacks, so this one's may not be real."]}, "run_times": {"this_property": ["Our DFT code, r²SCAN single point with density of states (12 atoms, 210 k-points, 1,144-point k-mesh for the density of states, spin-polarised): 83 s on 16 vCPUs (Intel Xeon)."]}}